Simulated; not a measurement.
{"series": "Selective deposition: HfI₄ [hafnium tetraiodide], with no inhibitor, on two surfaces. The first is each member in turn, and the second is amorphous SiO₂ with 4.1 OH per nm²", "what_changes": "the first surface", "about": "These values are gathered from the members' own records, and the series may have further members that aren't given here. A pair of members is compared in the methods that have both. The methods disagree on it if two put it in opposite orders, each by more than any stated margin, and it's otherwise too close to tell if one is within that margin. Signs are counted likewise. A percentage is null where the mean size is within the margin. Agreement between methods doesn't show that they're right.", "quantities": [{"quantity": "log₁₀ of the precursor's uptake on the first surface over that on the second, at 250 °C", "methods_and_checks": ["Plane-wave PAW DFT, on periodic slabs. Learned potentials quenched any glass and proposed the poses and paths, and r²SCAN+rVV10 refined the lowest, so it gives the structures, bond lengths and charges. The other functionals' energies are single points on those structures, with hybrids only where the slab has a gap. A lower pose or path may exist, and only a few sorts of first reaction were searched. Rates are by transition-state theory, with the precursor at 10 Pa, and some vibrations only estimated. They can't exceed the collisions, so methods that reach that limit agree whatever their barriers. The precursor's uptake is how often an empty site gains it for at least a second. Where the bound molecule stays that long, every collision is assumed to count, less any that a calculated saddle before that state turns back. Otherwise it's the collisions times the chance of its likeliest reaction that leaves its central atom there. It has a range where a product can fall back or carry that atom off, or where the whole molecule, if it ignored its neighbours, would fill most sites but leaves within a second, as the further step that uses that state up takes a second or no time. Where r²SCAN+rVV10 has a by-product leave within that second, its calculated exit is the further step, and gives no range. A method that gives a member such a range has no value for it, so the tallies leave it out, and can overstate the agreement. An H that splits off on a metal is assumed not to return. rev-vdW-DF2 and optB88-vdW are close kin, so their agreement shows little. A star marks what is bound to the surface, and ·H a molecule or ligand that has taken up a hydrogen. This method's transition states missed our check against measurements: r²SCAN+rVV10 put 18 of 19, mostly of small molecules on silicon and metals, lower against the gas than experiments do, and was off by 0.38 eV on average (76% of their mean size, or 3.7 decades in a rate at 250 °C), and rev-vdW-DF2 by 0.30 eV (59%). A second check judged r²SCAN+rVV10's mean errors by pass marks that we fixed beforehand. Its measurements are mostly of small molecules, and its desorptions mostly of weakly bound ones, near 200 K. The 55 free-energy barriers to desorption from metals were 22% off, mostly too high, which passes, but is no better than guessing one value for all (rev-vdW-DF2 was 30% off, mostly too low, and misses). Without Au and Ag r²SCAN+rVV10's error is 32%, which would miss. The 31 on bare oxides and graphite were 18% off, which passes (rev-vdW-DF2 was 29% off, and misses). The 20 prefactors of desorption were 1.5 decades off, mostly too high, which only just passes, but is no better than guessing one value for all. The 16 free-energy barriers to a first reaction on metals were 26% off, mostly too low, which misses (rev-vdW-DF2 was 26% off, mostly too low, and misses). The 14 free-energy barriers to a layer's decomposition on metals were 51% off, mostly too high, which misses, and is no better than guessing one value for all (rev-vdW-DF2 was 50% off, and misses). The worst was four times too high, in a perfect layer that left its fragments no free site, and 3 more layers gave no value. The 10 chances that a precursor reacts at a collision were 4.2 decades off, too high in 8, which misses, and is no better than guessing one value for all (rev-vdW-DF2 was 4.0 decades off, too high in 8, and misses). About half of those references are our estimates from the dose that saturates a face, whereas the calculation is for its best site. The 12 chances that H₂ or CH₄ reacts at a collision with a metal were 1.6 decades off, too high in 12, which passes (rev-vdW-DF2 was 1.0 decades off, too high in 10, and passes). The 43 full layers' densities were 27% off, which misses. On metals the outcome was right for 42 of 43 molecules that react on heating, and 18 of 27 that leave whole, which misses. Another 5 of its slowest cases hadn't ended. No rate was checked for a precursor of Mo, Ru or Hf, on a native oxide, or for any precursor on a layer. Such calculations failed our test of whether they predict a measured selectivity. A kinetic rule, which we fixed beforehand, turned their energies into a call of growth on one surface, on the other, or with no selectivity. It was right for 22 of 50 published cases (44%), where always saying “no selectivity” is right for 25. Of the 25 selective cases it got 6 and had 3 backwards, and it called 9 of the other 25 selective. Where all the functionals agreed it was right for 19 of 38. On 24 further cases it got 11, as does that same guess. This tests the slabs, the energies and that rule together, and says nothing of any one energy's accuracy. The simpler comparisons of rates that are given here weren't tested themselves, and neither they nor the methods' agreement should be read as a forecast of whether or where a film grows. Each surface is one small, ideal patch, which is taken to stay as it is. A rate is that of the most reactive site that was found, however scarce, so a face with few such sites can seem as reactive as one with many. Steps, grain boundaries, dirt, later reactions, the precursor's decomposition in the gas and the growth of nuclei are left out, so a ratio of first steps' rates isn't a film's selectivity."], "members": [{"member": "Cu₂O(100) with 5.6 bridging OH per nm² (a model of copper's native oxide)", "note": "By r²SCAN+rVV10, on oxidised Cu the precursor binds by 2.0 eV and stays, and is assumed to be taken up at every collision, which is an upper limit, as any barrier on its way in is left out. On oxidised Cu the face has to rearrange to reach its bound state. On SiO₂ the precursor is taken up by reacting (O–H* + HfI₄ → O–HfI₃* + HI), at about 10^4 s⁻¹. Its calculated uptake is within tenfold on the two by all 4 methods. It's over 1 s⁻¹ on both by all 4 methods. Its binding on oxidised Cu has these doubts. The face has rearranged under the bound molecule, in that 1 of its Cu–O bonds parted. The binding includes that, and no barrier to it was searched for.", "r²SCAN+rVV10": 0.0, "rev-vdW-DF2": 0.0, "optB88-vdW": 0.0, "HSE06-D3(BJ)": 0.0}, {"member": "Si(100)-(2×1), with one H on each dimer atom", "note": "By r²SCAN+rVV10, on H-terminated Si the precursor is taken up by reacting (Si–H* + HfI₄ → Si–HfI₃* + HI), at under 10^-10 s⁻¹, or at about 10^-8 s⁻¹ if the product of another path (Si–H* + HfI₄ → Si–I* + HfHI₃), which can fall back or desorb, is used up at once. On SiO₂ the precursor is taken up by reacting (O–H* + HfI₄ → O–HfI₃* + HI), at about 10^4 s⁻¹. Its calculated uptake is at least tenfold faster on SiO₂ by all 5 methods. Our H-terminated Si(100) is taken to keep all its H, but a dimer's loss of H₂ costs only 2.2 eV on average in r²SCAN+rVV10. So a hot face has some bare dimers, whose reactions are left out, and can outweigh those that are given."}, {"member": "TiN(111), with a full layer of O in the places of the next N, and H on one O in three", "note": "By r²SCAN+rVV10, on oxidised TiN the precursor is taken up by reacting (O–H* + HfI₄ → O–HfI₃* + HI), at about 10^4 s⁻¹. On SiO₂ the precursor is taken up by reacting (O–H* + HfI₄ → O–HfI₃* + HI), at about 10^4 s⁻¹. Its calculated uptake is within tenfold on the two by all 3 methods. It's over 1 s⁻¹ on both by all 3 methods. Our oxidised TiN ends in a closed, ordered layer, in which each O is bonded to three Ti, with no terminal OH or open Ti. In r²SCAN+rVV10 at 250 °C, eight inhibitors reacted 3 to 26 decades more slowly on it than on our amorphous TiO₂, so a real, disordered oxide on TiN may be far more reactive.", "r²SCAN+rVV10": 0.0, "rev-vdW-DF2": -0.3, "optB88-vdW": 0.0}, {"member": "a disordered RuO₂ layer on Ru(0001), with 3.8 OH per nm² (a model of ruthenium's native oxide)", "note": "By r²SCAN+rVV10, on oxidised Ru the precursor binds by 3.0 eV and stays, and is assumed to be taken up at every collision, which is an upper limit, as any barrier on its way in is left out. On oxidised Ru its bound state already has a bond far longer than in the gas, and so is partly reacted. On oxidised Ru the face has to rearrange to reach its bound state. On SiO₂ the precursor is taken up by reacting (O–H* + HfI₄ → O–HfI₃* + HI), at about 10^4 s⁻¹. Its calculated uptake is within tenfold on the two by all 3 methods. It's over 1 s⁻¹ on both by all 3 methods. Its binding on oxidised Ru has these doubts. The face has rearranged under the bound molecule, in that 1 of its Ru–O bonds parted. The binding includes that, and no barrier to it was searched for. The bound molecule has a bond far longer than in the gas (Hf–I, by 21%), so it's only loosely called whole.", "r²SCAN+rVV10": 0.0, "rev-vdW-DF2": 0.0, "optB88-vdW": 0.0}, {"member": "amorphous MoO₃ with 4.1 OH per nm² (a model of molybdenum's native oxide)", "note": "By r²SCAN+rVV10, on oxidised Mo the precursor is taken up by reacting (O–H* + HfI₄ → O–HfI₃* + HI), at about 10^4 s⁻¹. On SiO₂ the precursor is taken up by reacting (O–H* + HfI₄ → O–HfI₃* + HI), at about 10^4 s⁻¹. Its calculated uptake is within tenfold on the two by all 4 methods. It's over 1 s⁻¹ on both by all 4 methods. Its binding on oxidised Mo has these doubts. The face has rearranged under the bound molecule, in that 1 of its Mo–O and 1 of its O–H bonds parted. The binding includes that, and no barrier to it was searched for. D3's coefficients for Mo switch near these structures, by a step of about 0.18 eV for each such atom, so HSE06-D3(BJ)'s values are less sure. Its reaction on oxidised Mo has these doubts. ", "r²SCAN+rVV10": 0.0, "rev-vdW-DF2": 0.0, "optB88-vdW": 0.0, "HSE06-D3(BJ)": 0.0}, {"member": "amorphous Si₃N₄ with 4.3 NH₂ and 4.3 NH per nm²", "note": "By r²SCAN+rVV10, on Si₃N₄ the precursor binds by 2.3 eV and stays, and is assumed to be taken up at every collision, which is an upper limit, as any barrier on its way in is left out. On SiO₂ the precursor is taken up by reacting (O–H* + HfI₄ → O–HfI₃* + HI), at about 10^4 s⁻¹. Its calculated uptake is within tenfold on the two by all 5 methods. It's over 1 s⁻¹ on both by all 5 methods. Its binding on Si₃N₄ has these doubts. One of the face's protons moved to, or well towards, another atom under the bound molecule. The binding includes that, and no barrier to it was searched for.", "r²SCAN+rVV10": 0.0, "rev-vdW-DF2": 0.0, "optB88-vdW": 0.0, "HSE06-D3(BJ)": 0.0, "ωB97M-V": 0.0}, {"member": "amorphous WO₃ with 4.1 OH per nm² (a model of tungsten's native oxide)", "note": "By r²SCAN+rVV10, on oxidised W the precursor is taken up by reacting (O–H* + HfI₄ → O–HfI₃* + HI), at about 10^4 s⁻¹. On SiO₂ the precursor is taken up by reacting (O–H* + HfI₄ → O–HfI₃* + HI), at about 10^4 s⁻¹. Its calculated uptake is within tenfold on the two by all 4 methods. It's over 1 s⁻¹ on both by all 4 methods. Its binding on oxidised W has these doubts. D3's coefficients for W switch near these structures, by a step of about 0.13 eV for each such atom, so HSE06-D3(BJ)'s values are less sure.", "r²SCAN+rVV10": -0.1, "rev-vdW-DF2": -0.7, "optB88-vdW": 0.0, "HSE06-D3(BJ)": 0.0}, {"member": "bare C54-TiSi₂(001)", "note": "By r²SCAN+rVV10, on TiSi₂(001) the precursor binds by 4.8 eV and stays, and is assumed to be taken up at every collision, which is an upper limit, as any barrier on its way in is left out. On SiO₂ the precursor is taken up by reacting (O–H* + HfI₄ → O–HfI₃* + HI), at about 10^4 s⁻¹. Its calculated uptake is within tenfold on the two by all 3 methods. It's over 1 s⁻¹ on both by all 3 methods.", "r²SCAN+rVV10": 0.0, "rev-vdW-DF2": 0.0, "optB88-vdW": 0.0}, {"member": "bare Co(0001)", "note": "By r²SCAN+rVV10, on Co(0001) the precursor binds by 4.3 eV and stays, and is assumed to be taken up at every collision, which is an upper limit, as any barrier on its way in is left out. On SiO₂ the precursor is taken up by reacting (O–H* + HfI₄ → O–HfI₃* + HI), at about 10^4 s⁻¹. Its calculated uptake is within tenfold on the two by all 3 methods. It's over 1 s⁻¹ on both by all 3 methods.", "r²SCAN+rVV10": 0.0, "rev-vdW-DF2": 0.0, "optB88-vdW": 0.0}, {"member": "bare Cu(111)", "note": "By r²SCAN+rVV10, on Cu(111) the precursor binds by 2.8 eV and stays, and is assumed to be taken up at every collision, which is an upper limit, as any barrier on its way in is left out. On SiO₂ the precursor is taken up by reacting (O–H* + HfI₄ → O–HfI₃* + HI), at about 10^4 s⁻¹. Its calculated uptake is within tenfold on the two by all 3 methods. It's over 1 s⁻¹ on both by all 3 methods.", "r²SCAN+rVV10": 0.0, "rev-vdW-DF2": 0.0, "optB88-vdW": 0.0}, {"member": "bare Mo(110)", "note": "By r²SCAN+rVV10, on Mo(110) the precursor binds by 5.7 eV and stays, and is assumed to be taken up at every collision, which is an upper limit, as any barrier on its way in is left out. On SiO₂ the precursor is taken up by reacting (O–H* + HfI₄ → O–HfI₃* + HI), at about 10^4 s⁻¹. Its calculated uptake is within tenfold on the two by all 3 methods. It's over 1 s⁻¹ on both by all 3 methods.", "r²SCAN+rVV10": 0.0, "rev-vdW-DF2": 0.0, "optB88-vdW": 0.0}, {"member": "bare Pt(111)", "note": "By r²SCAN+rVV10, on Pt(111) the precursor binds by 4.4 eV and stays, and is assumed to be taken up at every collision, which is an upper limit, as any barrier on its way in is left out. On SiO₂ the precursor is taken up by reacting (O–H* + HfI₄ → O–HfI₃* + HI), at about 10^4 s⁻¹. Its calculated uptake is within tenfold on the two by all 3 methods. It's over 1 s⁻¹ on both by all 3 methods. Its binding on Pt(111) has these doubts. The program warned of the electronic state or energy of the bound molecule (unconfirmed nonmagnetic state).", "r²SCAN+rVV10": 0.0, "rev-vdW-DF2": 0.0, "optB88-vdW": 0.0}, {"member": "bare TiN(100)", "note": "By r²SCAN+rVV10, on TiN(100) the precursor binds by 3.9 eV and stays, and is assumed to be taken up at every collision, which is an upper limit, as any barrier on its way in is left out. On SiO₂ the precursor is taken up by reacting (O–H* + HfI₄ → O–HfI₃* + HI), at about 10^4 s⁻¹. Its calculated uptake is within tenfold on the two by all 3 methods. It's over 1 s⁻¹ on both by all 3 methods.", "r²SCAN+rVV10": 0.0, "rev-vdW-DF2": 0.0, "optB88-vdW": 0.0}, {"member": "bare W(110)", "note": "By r²SCAN+rVV10, on W(110) the precursor binds by 5.5 eV and stays, and is assumed to be taken up at every collision, which is an upper limit, as any barrier on its way in is left out. On SiO₂ the precursor is taken up by reacting (O–H* + HfI₄ → O–HfI₃* + HI), at about 10^4 s⁻¹. Its calculated uptake is within tenfold on the two by all 3 methods. It's over 1 s⁻¹ on both by all 3 methods.", "r²SCAN+rVV10": 0.0, "rev-vdW-DF2": 0.0, "optB88-vdW": 0.0}, {"member": "bare cubic TaN(100), distorted", "note": "By r²SCAN+rVV10, on TaN(100) the precursor binds by 4.5 eV and stays, and is assumed to be taken up at every collision, which is an upper limit, as any barrier on its way in is left out. On SiO₂ the precursor is taken up by reacting (O–H* + HfI₄ → O–HfI₃* + HI), at about 10^4 s⁻¹. Its calculated uptake is within tenfold on the two by all 3 methods. It's over 1 s⁻¹ on both by all 3 methods. Our TaN(100) has only three planes, which may be too few. ", "r²SCAN+rVV10": 0.0, "rev-vdW-DF2": 0.0, "optB88-vdW": 0.0}, {"member": "wurtzite CoO(0001) with 5.7 bridging OH per nm² (a model of cobalt's native oxide)", "note": "By r²SCAN+rVV10, on oxidised Co the precursor binds by 4.1 eV and stays, and is assumed to be taken up at every collision, which is an upper limit, as any barrier on its way in is left out. On oxidised Co the face has to rearrange to reach its bound state. On SiO₂ the precursor is taken up by reacting (O–H* + HfI₄ → O–HfI₃* + HI), at about 10^4 s⁻¹. Its calculated uptake is within tenfold on the two by all 4 methods. It's over 1 s⁻¹ on both by all 4 methods. Its binding on oxidised Co has these doubts. The face has rearranged under the bound molecule, in that 4 of its Co–O and 1 of its O–H bonds parted. The binding includes that, and no barrier to it was searched for. On the cobalt oxide, rev-vdW-DF2 and optB88-vdW nearly close the slab's gap (to 0.1 and 0.2 eV, against 0.9 in r²SCAN+rVV10 and 2.6 in HSE06-D3(BJ)), so their values there deserve less trust. For two layers' loss by heat they put the products 0.4 to 1.1 eV (18 to 36%) below r²SCAN+rVV10's, where HSE06-D3(BJ) put them 0.3 eV above.", "r²SCAN+rVV10": 0.0, "rev-vdW-DF2": 0.0, "optB88-vdW": 0.0, "HSE06-D3(BJ)": 0.0}], "agreement": {"margin": 1.0, "all methods": {"on_each_member's_sign": {"agree": 0, "disagree": 0, "too_close_to_tell": 15}, "on_each_pair's_order": {"agree": 0, "disagree": 0, "too_close_to_tell": 105}}, "rev-vdW-DF2 against r²SCAN+rVV10": {"on_each_member's_sign": {"agree": 0, "disagree": 0, "too_close_to_tell": 15}, "on_each_pair's_order": {"agree": 0, "disagree": 0, "too_close_to_tell": 105}, "mean_difference": -0.06, "mean_absolute_difference_as_percent_of_the_mean_size": null, "mean_absolute_difference_in_changes_between_members_as_percent_of_their_mean_size": null}, "optB88-vdW against r²SCAN+rVV10": {"on_each_member's_sign": {"agree": 0, "disagree": 0, "too_close_to_tell": 15}, "on_each_pair's_order": {"agree": 0, "disagree": 0, "too_close_to_tell": 105}, "mean_difference": 0.00667, "mean_absolute_difference_as_percent_of_the_mean_size": null, "mean_absolute_difference_in_changes_between_members_as_percent_of_their_mean_size": null}, "HSE06-D3(BJ) against r²SCAN+rVV10": {"on_each_member's_sign": {"agree": 0, "disagree": 0, "too_close_to_tell": 5}, "on_each_pair's_order": {"agree": 0, "disagree": 0, "too_close_to_tell": 10}, "mean_difference": 0.02, "mean_absolute_difference_as_percent_of_the_mean_size": null, "mean_absolute_difference_in_changes_between_members_as_percent_of_their_mean_size": null}}}, {"quantity": "the precursor's binding energy on the first clean surface less that on the second, in eV, which is negative where the first binds it more strongly", "methods_and_checks": ["Plane-wave PAW DFT, on periodic slabs. Learned potentials quenched any glass and proposed the poses and paths, and r²SCAN+rVV10 refined the lowest, so it gives the structures, bond lengths and charges. The other functionals' energies are single points on those structures, with hybrids only where the slab has a gap. A lower pose or path may exist, and only a few sorts of first reaction were searched. This method's transition states missed our check against measurements: r²SCAN+rVV10 put 18 of 19, mostly of small molecules on silicon and metals, lower against the gas than experiments do, and was off by 0.38 eV on average (76% of their mean size, or 3.7 decades in a rate at 250 °C), and rev-vdW-DF2 by 0.30 eV (59%). A second check judged r²SCAN+rVV10's mean errors by pass marks that we fixed beforehand. Its measurements are mostly of small molecules, and its desorptions mostly of weakly bound ones, near 200 K. The 55 free-energy barriers to desorption from metals were 22% off, mostly too high, which passes, but is no better than guessing one value for all (rev-vdW-DF2 was 30% off, mostly too low, and misses). Without Au and Ag r²SCAN+rVV10's error is 32%, which would miss. The 31 on bare oxides and graphite were 18% off, which passes (rev-vdW-DF2 was 29% off, and misses). The 20 prefactors of desorption were 1.5 decades off, mostly too high, which only just passes, but is no better than guessing one value for all. The 16 free-energy barriers to a first reaction on metals were 26% off, mostly too low, which misses (rev-vdW-DF2 was 26% off, mostly too low, and misses). The 14 free-energy barriers to a layer's decomposition on metals were 51% off, mostly too high, which misses, and is no better than guessing one value for all (rev-vdW-DF2 was 50% off, and misses). The worst was four times too high, in a perfect layer that left its fragments no free site, and 3 more layers gave no value. The 10 chances that a precursor reacts at a collision were 4.2 decades off, too high in 8, which misses, and is no better than guessing one value for all (rev-vdW-DF2 was 4.0 decades off, too high in 8, and misses). About half of those references are our estimates from the dose that saturates a face, whereas the calculation is for its best site. The 12 chances that H₂ or CH₄ reacts at a collision with a metal were 1.6 decades off, too high in 12, which passes (rev-vdW-DF2 was 1.0 decades off, too high in 10, and passes). The 43 full layers' densities were 27% off, which misses. On metals the outcome was right for 42 of 43 molecules that react on heating, and 18 of 27 that leave whole, which misses. Another 5 of its slowest cases hadn't ended. No rate was checked for a precursor of Mo, Ru or Hf, on a native oxide, or for any precursor on a layer. These are calculated steps on ideal slabs, and no forecast of whether or where a film grows, even where the methods agree. A rule that we built on such steps called 22 of 50 published cases of selective deposition rightly (44%), where always saying “no selectivity” gets 25."], "members": [{"member": "Cu₂O(100) with 5.6 bridging OH per nm² (a model of copper's native oxide)", "note": "Its binding on oxidised Cu has these doubts. The face has rearranged under the bound molecule, in that 1 of its Cu–O bonds parted. The binding includes that, and no barrier to it was searched for.", "r²SCAN+rVV10": -0.66, "rev-vdW-DF2": -0.47, "optB88-vdW": -0.4, "HSE06-D3(BJ)": -0.65}, {"member": "Si(100)-(2×1), with one H on each dimer atom", "note": "Our H-terminated Si(100) is taken to keep all its H, but a dimer's loss of H₂ costs only 2.2 eV on average in r²SCAN+rVV10. So a hot face has some bare dimers, whose reactions are left out, and can outweigh those that are given.", "r²SCAN+rVV10": 0.9, "rev-vdW-DF2": 0.63, "optB88-vdW": 0.72, "HSE06-D3(BJ)": 0.8, "ωB97M-V": 0.9}, {"member": "TiN(111), with a full layer of O in the places of the next N, and H on one O in three", "note": "Our oxidised TiN ends in a closed, ordered layer, in which each O is bonded to three Ti, with no terminal OH or open Ti. In r²SCAN+rVV10 at 250 °C, eight inhibitors reacted 3 to 26 decades more slowly on it than on our amorphous TiO₂, so a real, disordered oxide on TiN may be far more reactive.", "r²SCAN+rVV10": -0.08, "rev-vdW-DF2": -0.14, "optB88-vdW": -0.12}, {"member": "a disordered RuO₂ layer on Ru(0001), with 3.8 OH per nm² (a model of ruthenium's native oxide)", "note": "Its binding on oxidised Ru has these doubts. The face has rearranged under the bound molecule, in that 1 of its Ru–O bonds parted. The binding includes that, and no barrier to it was searched for. The bound molecule has a bond far longer than in the gas (Hf–I, by 21%), so it's only loosely called whole.", "r²SCAN+rVV10": -1.68, "rev-vdW-DF2": -1.54, "optB88-vdW": -1.53}, {"member": "amorphous MoO₃ with 4.1 OH per nm² (a model of molybdenum's native oxide)", "note": "Its binding on oxidised Mo has these doubts. The face has rearranged under the bound molecule, in that 1 of its Mo–O and 1 of its O–H bonds parted. The binding includes that, and no barrier to it was searched for. D3's coefficients for Mo switch near these structures, by a step of about 0.18 eV for each such atom, so HSE06-D3(BJ)'s values are less sure.", "r²SCAN+rVV10": -0.22, "rev-vdW-DF2": -0.12, "optB88-vdW": -0.17, "HSE06-D3(BJ)": 0.19}, {"member": "amorphous Si₃N₄ with 4.3 NH₂ and 4.3 NH per nm²", "note": "Its binding on Si₃N₄ has these doubts. One of the face's protons moved to, or well towards, another atom under the bound molecule. The binding includes that, and no barrier to it was searched for.", "r²SCAN+rVV10": -0.94, "rev-vdW-DF2": -0.96, "optB88-vdW": -0.92, "HSE06-D3(BJ)": -1.27, "ωB97M-V": -1.03}, {"member": "amorphous WO₃ with 4.1 OH per nm² (a model of tungsten's native oxide)", "note": "Its binding on oxidised W has these doubts. D3's coefficients for W switch near these structures, by a step of about 0.13 eV for each such atom, so HSE06-D3(BJ)'s values are less sure.", "r²SCAN+rVV10": 0.08, "rev-vdW-DF2": 0.02, "optB88-vdW": 0.0, "HSE06-D3(BJ)": -0.01}, {"member": "bare C54-TiSi₂(001)", "r²SCAN+rVV10": -3.49, "rev-vdW-DF2": -3.52, "optB88-vdW": -3.18}, {"member": "bare Co(0001)", "r²SCAN+rVV10": -2.99, "rev-vdW-DF2": -2.91, "optB88-vdW": -2.51}, {"member": "bare Cu(111)", "r²SCAN+rVV10": -1.48, "rev-vdW-DF2": -1.04, "optB88-vdW": -0.75}, {"member": "bare Mo(110)", "r²SCAN+rVV10": -4.35, "rev-vdW-DF2": -4.12, "optB88-vdW": -3.64}, {"member": "bare Pt(111)", "note": "Its binding on Pt(111) has these doubts. The program warned of the electronic state or energy of the bound molecule (unconfirmed nonmagnetic state).", "r²SCAN+rVV10": -3.04, "rev-vdW-DF2": -2.63, "optB88-vdW": -2.27}, {"member": "bare TiN(100)", "r²SCAN+rVV10": -2.57, "rev-vdW-DF2": -2.35, "optB88-vdW": -2.24}, {"member": "bare W(110)", "r²SCAN+rVV10": -4.18, "rev-vdW-DF2": -3.83, "optB88-vdW": -3.29}, {"member": "bare cubic TaN(100), distorted", "note": "Our TaN(100) has only three planes, which may be too few. ", "r²SCAN+rVV10": -3.17, "rev-vdW-DF2": -2.95, "optB88-vdW": -2.72}, {"member": "wurtzite CoO(0001) with 5.7 bridging OH per nm² (a model of cobalt's native oxide)", "note": "Its binding on oxidised Co has these doubts. The face has rearranged under the bound molecule, in that 4 of its Co–O and 1 of its O–H bonds parted. The binding includes that, and no barrier to it was searched for. On the cobalt oxide, rev-vdW-DF2 and optB88-vdW nearly close the slab's gap (to 0.1 and 0.2 eV, against 0.9 in r²SCAN+rVV10 and 2.6 in HSE06-D3(BJ)), so their values there deserve less trust. For two layers' loss by heat they put the products 0.4 to 1.1 eV (18 to 36%) below r²SCAN+rVV10's, where HSE06-D3(BJ) put them 0.3 eV above.", "r²SCAN+rVV10": -2.72, "rev-vdW-DF2": -2.54, "optB88-vdW": -2.52, "HSE06-D3(BJ)": -2.85}], "agreement": {"margin": 0.05, "all methods": {"on_each_member's_sign": {"agree": 14, "disagree": 1, "too_close_to_tell": 1}, "on_each_pair's_order": {"agree": 112, "disagree": 3, "too_close_to_tell": 5}}, "rev-vdW-DF2 against r²SCAN+rVV10": {"on_each_member's_sign": {"agree": 15, "disagree": 0, "too_close_to_tell": 1}, "on_each_pair's_order": {"agree": 117, "disagree": 0, "too_close_to_tell": 3}, "mean_difference": 0.132, "mean_absolute_difference_as_percent_of_the_mean_size": 9.2, "mean_absolute_difference_in_changes_between_members_as_percent_of_their_mean_size": 11.4}, "optB88-vdW against r²SCAN+rVV10": {"on_each_member's_sign": {"agree": 15, "disagree": 0, "too_close_to_tell": 1}, "on_each_pair's_order": {"agree": 114, "disagree": 2, "too_close_to_tell": 4}, "mean_difference": 0.316, "mean_absolute_difference_as_percent_of_the_mean_size": 17.4, "mean_absolute_difference_in_changes_between_members_as_percent_of_their_mean_size": 20.3}, "HSE06-D3(BJ) against r²SCAN+rVV10": {"on_each_member's_sign": {"agree": 4, "disagree": 1, "too_close_to_tell": 1}, "on_each_pair's_order": {"agree": 14, "disagree": 1}, "mean_difference": -0.0383, "mean_absolute_difference_as_percent_of_the_mean_size": 19.4, "mean_absolute_difference_in_changes_between_members_as_percent_of_their_mean_size": 19.1}, "ωB97M-V against r²SCAN+rVV10": {"on_each_member's_sign": {"agree": 2, "disagree": 0}, "on_each_pair's_order": {"agree": 1, "disagree": 0}, "mean_difference": -0.045, "mean_absolute_difference_as_percent_of_the_mean_size": 4.9, "mean_absolute_difference_in_changes_between_members_as_percent_of_their_mean_size": 4.9}}}]}